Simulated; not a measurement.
{"formula": "CsRb5H6", "space_group": "C2/m", "property": "Bader charges", "method": {"name": "r²SCAN+rVV10, with Bader's analysis of the density", "program": "our DFT code", "known_error": "In our tests on over 100 crystals, our DFT code's and VASP's mean charges of an element differed by 0.01 e in the median, and by about 0.3 e at most, in perchlorates, where our DFT code's match a calculation with all the electrons."}, "notes": ["A Bader charge is not an oxidation state: in a salt it's usually smaller, and in an alloy it also counts how the atoms share the space.", "Our own script averages the atoms' charges, and gives any maximum of the density on a bond between two like atoms of a non-metal or metalloid to those atoms.", "The remaining notes are on the crystal's structure and ground state.", "The gap in r²SCAN+rVV10 is typically 20 to 30% too narrow, by our tests."], "values": {"mean_charges_e": {"Cs": 0.75, "Rb": 0.77, "H": -0.77}, "mean_basin_volumes_Å3": {"Cs": 41.8, "Rb": 31.9, "H": 20.7}}, "structure": {"cell": {"a": 7.363, "b": 12.75, "c": 7.355, "beta": 109.49}, "sites": [["Cs", "2a", 0, 0, 0], ["Rb", "2d", 0, 0.5, 0.5], ["Rb", "4g", 0, 0.3334, 0], ["Rb", "4h", 0, 0.1666, 0.5], ["H", "4i", 0.2588, 0, 0.7433], ["H", "8j", 0.2428, 0.3276, 0.7458]], "relaxed_in": "r²SCAN+rVV10", "starting_structure": "a calculated one from the Alexandria database"}, "ground_state": {"method": "r²SCAN+rVV10", "program": "our DFT code", "energy_above_hull_meV_per_atom": 5, "magnetic_order": "none"}, "run_times": {"this_property": ["Our DFT code, r²SCAN+rVV10 single point with Bader charges (12 atoms, 5×5×5 k-mesh): 11 s on 16 vCPUs (Intel Xeon)."]}}